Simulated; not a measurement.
{"formula": "Ca2Pd3Ag", "space_group": "P6_3/mmc", "property": "optical response and colour of a metal", "method": {"name": "r²SCAN", "program": "dft", "known_error": "In our tests on 21 metals, its reflectance near 633 nm missed the measured one by 4 percentage points in the median, but by 19 to 28 in copper, TiN and AuAl₂, and in an earlier test by 38 in VN."}, "notes": ["The spectrum is that of independent particles, without local fields or spin–orbit coupling. The free electrons' damping isn't calculated, but taken as 0.1 eV. The transitions between bands are smeared by 0.1 eV, and their lifetimes, which would smooth peaks and dips, are left out.", "A reflectance is a flat surface's at normal incidence, and the colour is that of its mirror reflection in daylight. They and ε are means over polarisations. The film is free-standing and has that mean ε, and the sunlight is AM1.5G. The sphere is far smaller than the wavelength, and a value for a range is a mean over photon energy.", "The lowest plasmon is taken as the first energy at which ε₁ rises through zero with an ε₂ under 2, or under 5 if that zero is sharp. The strongest peak of energy loss can lie far higher. Over 8 eV ε₁ often grazes zero, so the plasmon can be many eV wide, and another zero could have counted. Its energy hasn't been tested against measurement."], "structure": {"cell": {"a": 5.527, "c": 8.833}, "sites": [["Ca", "4f", "1/3", "2/3", 0.0657], ["Pd", "6h", 0.8303, 0.6606, 0.25], ["Ag", "2a", 0, 0, 0]], "relaxed_in": "r²SCAN", "starting_structure": "a calculated one from the Alexandria database"}, "values": {"unscreened_plasma_energy_of_free_electrons_eV": 3.57, "polarisation_of_plasmon_and_onset": "none, as they are those of the mean ε", "lowest_plasmon_eV": 8.59, "interband_onset_eV": null, "reflectance_percent": {"450 nm": 53, "550 nm": 51, "633 nm": 52, "650 nm": 53}, "permittivity_at_633_nm": {"ε1": -1.8, "ε2": 14}, "interband_ε2": {"0.5 eV": 47, "0.75 eV": 50, "1 eV": 34, "1.25 eV": 24, "1.5 eV": 20, "2 eV": 14, "3 eV": 10, "5 eV": 4.2}, "plasmonic_quality_−ε1/ε2_at_633_nm": 0.13, "colour_CIELAB": {"L*": 77, "a*": 0, "b*": -2, "C*": 2}, "sunlight_absorbed_by_an_opaque_piece_percent": 42, "daylight_through_a_10_nm_film_percent": 29, "width_of_hyperbolic_range_eV": 0.0, "absorption_of_a_small_sphere_in_water_um2_per_um3": {"400 to 700 nm": 20, "700 to 1350 nm": 6.3}, "mean_interband_ε2_from_800_to_2500_nm": 35}, "ground_state": {"method": "r²SCAN", "program": "dft", "energy_above_hull_meV_per_atom": 11, "magnetic_order": "none"}, "notes_on_the_results": {"notes": ["With the transitions between bands, the lowest plasmon lies at 8.59 eV, where the mean ε₁ rises through zero and ε₂, with the free electrons' part, is 1.2.", "The mean ε₂ of the transitions between bands is already over 1 at 0.3 eV, the lowest energy that is looked at, so no onset is given. A clear window, in which it stays under 1 just above the plasmon, is looked for only where the plasmon lies under 5 eV.", "At 633 nm, by axis, ε is −4.3 + 15i across c and 3.0 + 14i along c. Depending on the polarisation, it reflects 55% across c and 44% along c, a contrast of 11 points.", "The absorption of a small sphere of it in water has no strong, clear peak between 0.5 and 5 eV, but rises to 97 μm² per μm³ by 5 eV. The sphere's plasmon needs ε₁ near −3.5 and a small ε₂.", "From 1.57 eV to 2.59 eV, ε₁ is negative for one polarisation and positive for another, and that is the widest of several such stretches. But to count as hyperbolic it has to be larger in size than ε₂ in both, and no such range is 0.05 eV wide. Within that stretch it comes nearest at 1.99 eV, where ε is −3.9 + 15i across c and 3.8 + 14i along c.", "The remaining notes are on the crystal's structure and ground state.", "The crystal lies 11 meV per atom above another structure of this formula, one built by analogy with a form of Ca₂Pd₃Cu, in space group R-3m."]}, "run_times": {"this_property": ["r²SCAN single point with independent-particle optics (12 atoms, 320 k-points, 213 bands, k·p interpolation between the k-points): 4.1 min on 4 vCPUs (Intel Xeon)."]}}